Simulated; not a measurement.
{"formula": "Cs2NaFeF6", "space_group": "R-3m", "property": "band gap", "method": {"name": "HSE06, without phonons or spin–orbit coupling", "program": "dft", "known_error": "In our tests on 44 magnetic insulators of 3d metals, HSE06 missed the measured gap, mostly an edge of absorption, by 0.7 eV on average, and was usually too wide."}, "notes": ["Excitations within a partly filled d shell can absorb light far below this gap.", "The remaining notes are on the crystal's structure and ground state.", "r²SCAN+U can choose the wrong magnetic order, or give one to a crystal that really has none."], "caution": "The crystal's structure or ground state is in some doubt; see the notes after the results.", "structure": {"cell": {"a": 6.259, "c": 30.426}, "sites": [["Cs", "6c", 0, 0, 0.1277], ["Cs", "6c", 0, 0, 0.2823], ["Na", "6c", 0, 0, 0.4034], ["Fe", "3a", 0, 0, 0], ["Fe", "3b", 0, 0, 0.5], ["F", "18h", 0.1433, 0.8567, 0.4614], ["F", "18h", 0.1483, 0.8517, 0.0365]], "relaxed_in": "r²SCAN+U (U = 2.5 eV on Fe)", "starting_structure": "a measured one from the Crystallography Open Database"}, "values": {"band_gap_eV": 5.21, "gap_type": "direct", "valence_top_at": "Γ", "conduction_bottom_at": "Γ", "least_direct_gap_eV": 5.21, "sizes_of_the_largest_moments_within_atomic_spheres_μB": {"Fe": 4.14}}, "ground_state": {"method": "r²SCAN+U", "program": "dft", "energy_above_hull_meV_per_atom": 0, "band_gap_eV": 3.87, "magnetic_order": "ferrimagnetic", "kind_of_order_is_decided_in_this_method": false}, "notes_on_the_results": {"notes": ["Both edges belong to the spin of the negative moments.", "The remaining notes are on the crystal's structure and ground state.", "The magnetic order is undecided, since the lowest states are too close to rank with confidence. Its opposed Fe moments are equal, as in an antiferromagnet, and it counts as ferrimagnetic only because no symmetry relates their sites."]}, "run_times": {"this_property": ["HSE06 single point with band energies (20 atoms, 25 k-points, bands at 5 k-points, spin-polarised): 42 s on 16 vCPUs (AMD EPYC)."]}}